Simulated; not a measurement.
{"material": "amorphous SiO₂/largely crystalline HfO₂ with an oxide layer of Pr", "family": "dipole layers between amorphous silica and largely crystalline hafnia", "design": {"dopant": "Pr", "codopant": null, "share": 50}, "added_cations_1e14_per_cm2": {"Pr": 7.26}, "method": "Learned potentials made this structure. NEP89 quenched the two films, and PET-MAD relaxed them, and then, with every mass set to 25 u, melted the middle of the stack at 5000 K, held it at 3200 K for 4.5 ps, cooled it to 1400 K in 9 ps and then to 100 K, and relaxed it. r²SCAN in our DFT code at 500 eV (PAW, Γ point, dipole correction) then relaxed it for up to 12 steps, towards 0.12 eV/Å. Atoms tagged 0 stayed where the potentials put them, and those tagged 2 moved as one body. The undoped stacks' and crystalline oxides' values were calculated beforehand in our DFT code, with the same PAW files. A threshold shift is the vacuum step of a blank, which is the same stack with a layer of HfO₂, less this stack's. The learned potential is poor for open 4f shells, so it melted La in place of Pr, and only the DFT relaxation tells the two apart. There Pr is trivalent, with its 4f electrons held in the core, so their levels are left out of the gap.", "check_against_measurements": "This method missed its check: for six elements, differences between mean shifts were 0.32 V off, where 0.25 was allowed and predicting no change gives 0.44. That supports a large change's direction, and not its size. The other quantities are unchecked. No measured shift was compared for Pr.", "limits": "There is no silicon channel, gate metal or fixed charge, and the layer was put at the interface by hand. The potentials have no explicit long-range electrostatics. PET-MAD's energies favour large dipoles more than r²SCAN's do, so it probably exaggerates differences between layers. The slab's free faces can set its gap. The melt's height is fixed by an assumed volume for each oxide, which the added thickness mostly repeats.", "note": "This is one small glass. Its step scatters from glass to glass by 0.6 to 1.2 V, depending on the layer, so only the mean of many is a prediction. A state's shares are as our DFT code divides it among the atoms, and another division would give other shares.", "caution": "Some of these results are doubtful; see the notes after them.", "zero_of_the_shifts": "The blank only adds HfO₂ to HfO₂, which should shift nothing, yet its vacuum step lies 0.26 ± 0.05 V from that of the stack with no layer, for an unknown cause. So the zero of these shifts is unsure by about that much, and those from the blank were mostly more negative than the measured ones.", "threshold_shift_of_all_cells_V": {"mean": -0.682, "standard_error": 0.071, "cells": 128, "mean_from_the_stack_with_no_layer": -0.417}, "r2SCAN": {"vacuum_step_hafnia_less_silica_eV": -1.66, "slab_gap_eV": 3.877, "highest_filled_state_shares": {"Si": 0.01, "O": 0.94, "Hf": 0.0, "Pr": 0.04}, "lowest_empty_state_shares": {"Si": 0.0, "O": 0.4, "Hf": 0.6, "Pr": 0.0}, "threshold_shift_V": -0.119, "largest_force_left_eV_per_angstrom": 0.14, "dopants": {"Pr": {"effective_coordination_number": 5.07, "oxygen_bond_angstrom": 2.375, "share_of_its_oxygens_on_Si": 0.5, "share_of_its_oxygens_on_Hf": 0.42}}, "Si_O_Si_bridges": 42, "oxygens_on_one_Si": 12, "O_O_bonds": 0}, "structure_from_the_learned_potentials": {"cell_angstrom": [10.5, 10.5, 29.0], "elements": "Si O O Si O O O O O O O O O O Si O O O O Si O Si O Si O O O Si O O Si O Si Si O O O O O Si O O Si Si Si Si Si O O O O O O Si Si O O O Si Si Si Si O O O O O O Si Si O O O O O Hf O O Hf Hf O O O Hf Hf O Hf O Hf O O Hf O O O O O O O O O O Hf Hf O Hf O Hf Hf Hf O O Hf O O O O O O O O Hf O O O O O O Hf O O Hf O Hf Hf O Hf O Hf Hf Hf O O O Pr O Pr Pr Pr O O Pr O O Pr Pr O O O O O Pr O O", "tags": "01100000110010110111111101010010011001101110101111100110110000110000011012222112121222122211122222122121112111112111221112112121122211112221212211111111111111111111", "positions_angstrom": [[5.218, 5.362, 7.869], [0.905, 10.075, 13.956], [7.976, 4.698, 9.673], [4.324, 3.213, 5.98], [1.137, 1.319, 5.795], [6.629, 0.207, 5.998], [0.399, 10.289, 7.95], [4.559, 6.758, 7.31], [1.789, 5.649, 8.776], [3.29, 3.692, 15.851], [2.836, 3.386, 5.338], [2.194, 7.564, 6.526], [1.036, 8.283, 9.672], [7.838, 1.337, 8.115], [1.617, 4.012, 8.858], [10.034, 6.258, 9.925], [4.456, 1.588, 6.108], [7.566, 0.199, 10.67], [8.402, 6.498, 13.576], [10.347, 2.52, 11.644], [5.426, 5.465, 9.454], [4.152, 10.058, 9.31], [3.103, 0.784, 9.595], [5.615, 2.572, 11.543], [0.028, 6.51, 5.377], [8.95, 9.01, 9.456], [10.154, 7.907, 7.531], [1.134, 6.664, 9.968], [5.563, 3.87, 5.104], [4.366, 4.037, 7.402], [5.506, 0.316, 16.511], [4.326, 9.26, 6.157], [7.028, 4.199, 5.805], [9.464, 5.023, 9.047], [10.028, 9.966, 11.617], [3.38, 8.829, 8.522], [7.637, 2.713, 6.014], [4.683, 9.445, 10.699], [4.028, 2.185, 11.595], [1.472, 2.885, 6.074], [2.022, 6.521, 11.27], [10.006, 1.665, 13.031], [7.352, 7.222, 12.676], [0.607, 7.782, 6.207], [10.133, 0.034, 13.148], [0.201, 0.11, 6.328], [8.644, 9.53, 10.927], [6.785, 6.479, 11.329], [5.916, 4.185, 11.629], [6.184, 1.96, 12.914], [4.84, 9.922, 15.342], [1.792, 2.91, 7.666], [9.182, 0.542, 6.017], [6.638, 5.117, 10.495], [7.797, 1.549, 9.764], [9.522, 5.233, 7.427], [6.375, 2.277, 10.121], [2.706, 3.494, 9.917], [10.381, 8.952, 8.763], [7.81, 1.194, 6.513], [5.103, 0.162, 6.55], [3.623, 8.076, 7.096], [0.046, 3.823, 9.289], [9.1, 2.184, 10.549], [5.194, 0.178, 8.158], [0.514, 9.245, 5.493], [6.644, 5.122, 7.1], [0.252, 3.848, 5.601], [9.777, 5.136, 5.84], [2.752, 2.011, 10.572], [6.018, 7.869, 13.365], [8.309, 4.967, 5.118], [9.064, 7.343, 18.644], [5.312, 8.371, 22.072], [5.313, 5.652, 21.887], [1.815, 6.907, 23.469], [1.814, 5.653, 21.887], [3.321, 7.301, 13.802], [8.685, 5.765, 19.822], [5.31, 1.651, 23.461], [8.658, 9.914, 18.21], [3.56, 0.358, 23.825], [1.358, 7.304, 18.904], [7.061, 9.489, 22.358], [0.062, 4.244, 22.375], [1.809, 3.126, 22.079], [3.239, 8.277, 18.59], [7.058, 2.798, 23.895], [8.808, 1.651, 23.463], [8.811, 3.13, 22.082], [10.442, 9.112, 16.468], [3.441, 3.166, 17.771], [8.822, 4.62, 18.163], [7.06, 8.053, 23.891], [1.805, 0.403, 21.874], [8.815, 5.657, 21.893], [8.808, 0.404, 21.874], [1.813, 8.373, 22.071], [6.86, 1.754, 19.566], [0.059, 2.798, 23.896], [5.31, 0.4, 21.873], [5.163, 7.373, 18.258], [3.561, 4.241, 22.368], [1.89, 0.779, 19.685], [0.11, 1.854, 19.87], [5.236, 5.771, 19.7], [3.563, 8.055, 23.89], [1.933, 5.59, 19.818], [7.185, 3.33, 18.247], [0.119, 3.217, 18.213], [6.968, 6.918, 19.908], [3.575, 4.41, 20.232], [5.312, 6.905, 23.47], [6.079, 5.458, 14.997], [3.651, 9.711, 20.187], [1.758, 1.972, 17.966], [7.058, 0.357, 23.83], [3.565, 5.61, 23.842], [3.536, 6.879, 20.035], [7.329, 3.472, 16.296], [1.828, 4.495, 18.136], [3.562, 9.49, 22.354], [7.094, 4.438, 20.158], [5.571, 9.975, 17.957], [7.062, 5.61, 23.848], [10.434, 2.963, 16.209], [8.812, 8.376, 22.08], [10.438, 9.797, 20.189], [8.779, 0.701, 19.76], [5.312, 3.125, 22.076], [0.07, 5.61, 23.851], [1.808, 1.651, 23.462], [0.041, 4.723, 20.176], [5.301, 0.508, 19.799], [7.102, 8.351, 18.436], [7.239, 7.732, 16.566], [0.063, 9.491, 22.356], [0.057, 0.356, 23.831], [8.814, 6.908, 23.476], [0.012, 8.751, 18.378], [7.061, 4.244, 22.373], [1.847, 9.823, 18.356], [3.559, 2.799, 23.891], [0.066, 8.054, 23.889], [1.063, 4.021, 14.493], [8.768, 10.19, 13.986], [1.368, 7.978, 14.913], [5.506, 3.379, 14.965], [4.956, 7.354, 15.589], [0.252, 5.892, 15.203], [6.958, 0.64, 15.845], [9.308, 0.689, 16.104], [0.117, 3.957, 12.264], [7.905, 8.581, 11.958], [4.076, 7.37, 11.747], [8.372, 5.793, 15.771], [8.861, 2.022, 18.142], [5.271, 4.305, 18.184], [7.032, 9.733, 20.227], [1.269, 1.786, 11.178], [2.941, 7.848, 16.685], [6.507, 10.234, 13.538], [3.74, 1.744, 19.503], [4.849, 1.751, 16.933]]}, "structure_after_r2SCAN": {"cell_angstrom": [10.5, 10.5, 29.0], "elements": "Si O O Si O O O O O O O O O O Si O O O O Si O Si O Si O O O Si O O Si O Si Si O O O O O Si O O Si Si Si Si Si O O O O O O Si Si O O O Si Si Si Si O O O O O O Si Si O O O O O Hf O O Hf Hf O O O Hf Hf O Hf O Hf O O Hf O O O O O O O O O O Hf Hf O Hf O Hf Hf Hf O O Hf O O O O O O O O Hf O O O O O O Hf O O Hf O Hf Hf O Hf O Hf Hf Hf O O O Pr O Pr Pr Pr O O Pr O O Pr Pr O O O O O Pr O O", "tags": "01100000110010110111111101010010011001101110101111100110110000110000011012222112121222122211122222122121112111112111221112112121122211112221212211111111111111111111", "positions_angstrom": [[5.218, 5.362, 7.869], [0.6, 9.834, 14.056], [7.939, 4.694, 9.66], [4.324, 3.213, 5.98], [1.137, 1.319, 5.795], [6.629, 0.207, 5.998], [0.399, 10.289, 7.95], [4.559, 6.758, 7.31], [1.704, 5.657, 8.665], [2.93, 3.121, 15.749], [2.836, 3.386, 5.338], [2.194, 7.564, 6.526], [1.026, 8.273, 9.67], [7.838, 1.337, 8.115], [1.575, 4.029, 8.828], [9.995, 6.254, 9.911], [4.456, 1.588, 6.108], [7.508, 0.148, 10.652], [8.234, 6.378, 13.478], [10.354, 2.485, 11.538], [5.367, 5.426, 9.449], [4.144, 10.079, 9.294], [3.117, 0.823, 9.512], [5.562, 2.567, 11.51], [0.028, 6.51, 5.377], [8.926, 8.992, 9.416], [10.154, 7.907, 7.531], [1.096, 6.642, 9.901], [5.563, 3.87, 5.104], [4.366, 4.037, 7.402], [5.38, 0.07, 16.36], [4.326, 9.26, 6.157], [7.028, 4.199, 5.805], [9.433, 5.012, 9.042], [10.004, 9.929, 11.547], [3.38, 8.829, 8.522], [7.637, 2.713, 6.014], [4.659, 9.506, 10.711], [3.965, 2.228, 11.547], [1.472, 2.885, 6.074], [2.016, 6.42, 11.157], [10.206, 1.609, 12.964], [7.234, 7.19, 12.606], [0.607, 7.782, 6.207], [10.055, -0.01, 13.079], [0.201, 0.11, 6.328], [8.598, 9.486, 10.895], [6.649, 6.512, 11.236], [5.928, 4.156, 11.601], [6.048, 1.94, 12.904], [4.602, 9.892, 15.123], [1.792, 2.91, 7.666], [9.182, 0.542, 6.017], [6.595, 5.108, 10.469], [7.751, 1.506, 9.755], [9.522, 5.233, 7.427], [6.321, 2.222, 10.104], [2.689, 3.557, 9.882], [10.381, 8.952, 8.763], [7.81, 1.194, 6.513], [5.103, 0.162, 6.55], [3.623, 8.076, 7.096], [0.011, 3.805, 9.283], [9.047, 2.134, 10.542], [5.194, 0.178, 8.158], [0.514, 9.245, 5.493], [6.644, 5.122, 7.1], [0.252, 3.848, 5.601], [9.777, 5.136, 5.84], [2.734, 2.048, 10.472], [5.899, 7.843, 13.277], [8.309, 4.967, 5.118], [8.695, 6.866, 18.511], [4.928, 7.873, 21.844], [4.93, 5.154, 21.66], [1.432, 6.409, 23.242], [1.431, 5.155, 21.66], [3.139, 7.366, 13.638], [8.296, 5.246, 19.601], [4.926, 1.153, 23.233], [8.35, 9.451, 18.028], [3.177, -0.14, 23.598], [0.992, 6.821, 18.698], [6.678, 8.991, 22.13], [-0.321, 3.746, 22.148], [1.426, 2.628, 21.851], [2.848, 7.805, 18.379], [6.675, 2.3, 23.668], [8.425, 1.153, 23.236], [8.428, 2.632, 21.855], [10.072, 8.485, 16.279], [3.082, 2.762, 17.725], [8.462, 4.15, 17.943], [6.677, 7.555, 23.664], [1.422, -0.095, 21.647], [8.432, 5.159, 21.666], [8.425, -0.094, 21.647], [1.43, 7.875, 21.844], [6.51, 1.293, 19.44], [-0.324, 2.3, 23.669], [4.927, -0.098, 21.646], [4.81, 7.021, 18.085], [3.178, 3.743, 22.14], [1.506, 0.277, 19.477], [-0.294, 1.358, 19.661], [4.876, 5.352, 19.472], [3.18, 7.557, 23.663], [1.54, 5.114, 19.592], [6.757, 2.842, 17.97], [-0.286, 2.752, 18.037], [6.6, 6.43, 19.714], [3.174, 3.895, 19.954], [4.929, 6.407, 23.243], [5.671, 5.308, 14.748], [3.277, 9.235, 19.954], [1.414, 1.534, 17.85], [6.675, -0.141, 23.603], [3.182, 5.112, 23.615], [3.153, 6.382, 19.814], [7.003, 3.267, 16.059], [1.434, 4.05, 17.905], [3.179, 8.992, 22.126], [6.701, 3.94, 19.916], [5.316, 9.594, 17.711], [6.679, 5.112, 23.62], [10.112, 2.405, 16.072], [8.429, 7.878, 21.852], [10.103, 9.31, 20.002], [8.393, 0.253, 19.551], [4.929, 2.627, 21.848], [-0.314, 5.112, 23.623], [1.425, 1.153, 23.235], [-0.336, 4.215, 19.966], [4.956, 0.05, 19.569], [6.768, 7.907, 18.276], [6.955, 7.37, 16.407], [-0.32, 8.993, 22.128], [-0.326, -0.142, 23.603], [8.431, 6.41, 23.248], [-0.362, 8.24, 18.195], [6.678, 3.746, 22.145], [1.452, 9.358, 18.12], [3.176, 2.301, 23.664], [-0.317, 7.556, 23.662], [0.801, 3.538, 14.48], [8.578, 10.338, 13.747], [1.046, 7.536, 14.704], [5.122, 3.209, 14.851], [4.703, 7.274, 15.394], [-0.053, 5.466, 15.129], [6.85, 0.265, 15.718], [9.16, 0.163, 15.983], [0.09, 3.908, 12.182], [7.881, 8.528, 11.933], [4.004, 7.391, 11.623], [8.037, 5.461, 15.588], [8.446, 1.572, 17.932], [4.895, 3.974, 17.948], [6.66, 9.248, 20.017], [1.234, 1.764, 10.981], [2.602, 7.41, 16.468], [6.329, 10.183, 13.383], [3.388, 1.257, 19.3], [4.923, 1.542, 16.961]]}, "notes_on_the_results": {"known_limit": "Where our DFT code holds a lanthanide's 4f shell in the core, it uses pslibrary's PAW files with an added f projector. That projector was set by agreement with VASP, so a repeat in VASP isn't wholly independent. "}, "run_times": ["melt and quench of 2 cells with the learned potential PET-MAD, 64 runs (164 atoms): 1,977 to 4,476 s each on 4 vCPUs (AMD EPYC, Intel Xeon).", "r²SCAN relaxation in our DFT code, 128 runs (164 atoms): 141 to 1,120 s each on 16 vCPUs (AMD EPYC, Intel Xeon).", "HSE06 single point in our DFT code, 4 runs (164 atoms): 504 to 854 s each on 16 vCPUs (AMD EPYC, Intel Xeon)."]}